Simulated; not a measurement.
{"formula": "MgCu8Zn2", "space_group": "Immm", "property": "orbital make-up of the electronic states", "method": {"name": "r²SCAN, with Löwdin's projections of the states", "program": "our DFT code", "known_error": "In our tests on 61 crystals, our DFT code and VASP agreed within 0.05 eV on a centre and 1 point on a share nine times in ten, but another choice of orbitals often changes a share by 10 to 60% of itself, and typically moves a centre by 0.1 eV, or by 0.3 for an early metal's d and 0.7 for a metal's p."}, "notes": ["Our DFT code projects the states on free atoms' orbitals, made orthogonal by Löwdin's method, and our own script averages over energy, so counts and shares are approximate.", "A shell's centre is the mean energy of the middle 80% of its filled states, over all its element's atoms, and its marks are the means around their 10% and 90% points. Its count includes its share of the bonds, so a formally empty shell has one too.", "In our tests against measurement (in arXiv:1505.05245 and arXiv:2007.11150), r²SCAN put the d states of Zn and Cd 1.6 to 3.2 eV too high.", "Energies are from the Fermi level, and states are counted down to −12 eV, or −17 for Zn 3d. A shell may have gaps between its marks, so its centre is a mean and needn't be a level. Weight in a distant band can pull a mark far out, and the centre too.", "Densities of states are of both spins, and are converged to about 5%, except beside narrow peaks and in dips. Those at the Fermi level are averaged over about 0.1 eV, so beside a steep edge they take in its tail."], "caution": "Some of these results are doubtful; see the notes after them.", "structure": {"cell": {"a": 2.71, "b": 8.32, "c": 12.439}, "sites": [["Mg", "2a", 0, 0, 0], ["Cu", "4h", 0, 0.2207, 0.5], ["Cu", "4j", 0.5, 0, 0.1885], ["Cu", "8l", 0, 0.2481, 0.1655], ["Zn", "4i", 0, 0, 0.361]], "relaxed_in": "r²SCAN", "starting_structure": "a calculated one from the Alexandria database"}, "values": {"filled_shells": {"Cu 3d": {"electrons_per_atom": 9.8, "centre_eV": -3.15, "lower_mark_eV": -4.5, "upper_mark_eV": -2.1}, "Zn 3d": {"electrons_per_atom": 10.0, "centre_eV": -7.65, "lower_mark_eV": -7.9, "upper_mark_eV": -7.0}}, "states_at_the_fermi_level_per_eV_per_atom": 0.28, "mean_states_per_eV_per_atom_in_ranges_from_the_fermi_level": {"−1.5 to 0 eV": 0.34, "−0.3 to 0 eV": 0.28, "0 to 0.3 eV": 0.29, "0 to 1.5 eV": 0.28}, "shares_at_the_fermi_level_percent": {"Cu 3d": 21, "the rest": 78}, "states_at_the_fermi_level_per_eV_per_atom_of_its_element": {"Cu 3d": 0.082, "Zn 3d": 0.007}}, "ground_state": {"method": "r²SCAN", "program": "our DFT code", "energy_above_hull_meV_per_atom": 95, "magnetic_order": "none"}, "notes_on_the_results": {"notes": ["Within 1.5 eV of the Fermi level the density of states, per eV and atom and averaged over about 0.1 eV, is highest (0.49) at the lower end of that range. Within 1.5 eV of the Fermi level it is lowest (0.24) at the upper end of that range.", "The rest of the states lies in shells that aren't named, such as most elements' outer s, or in no orbital, as between the atoms. At the Fermi level it is so large that the named shells are a poor description. Most metals' empty p shells aren't projected on, so their neighbours' counts and shares take in part of that weight."]}, "run_times": {"this_property": ["Our DFT code, r²SCAN single point with density of states (11 atoms, 14×14×14 k-mesh, 25×25×25 k-mesh for the density of states): 6.2 min on 16 vCPUs (Intel Xeon)."]}}